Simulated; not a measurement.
{"series": "Capture at the (0/-1) level of Tc on a group-IV site, in several hosts", "what_changes": "the host", "about": "These values are gathered from the members' own records, and the series may have further members that aren't given here. A pair of members is compared in the methods that have both. The methods disagree on it if two put it in opposite orders, each by more than any stated margin, and it's otherwise too close to tell if one is within that margin. Signs are counted likewise. A percentage is null where the mean size is within the margin. Agreement between methods doesn't show that they're right.", "quantities": [{"quantity": "the level above the valence band, in eV", "methods_and_checks": ["DFT, in supercells of 120 to 224 sites, with the screened hybrid HSE06, r²SCAN with 1/ε∞ of exact exchange (DD-r²SCAN), the middle-range hybrid HISS and plain r²SCAN. Each has its own band edges and its own curves, along the line between the two charges' minima. A small v is a vacancy. HSE06's levels passed their lab check, missing 55 measured ones, mostly in Si, Ge and GaN, by 0.13 eV on average (10% of the gap), while HISS's and r²SCAN's failed it. HSE06's differences within a host missed by 0.14 eV, nearly their own mean size, its only three in oxides were about 0.4 eV too shallow, and no gate oxide or silicon nitride was checked."], "members": [{"member": "Tc_Ge in germanium", "note": "It's outside the gap in r²SCAN.", "HSE06": 0.1, "HISS": 0.33, "r²SCAN": -0.07}, {"member": "Tc_Si in SiGe, ordered as zinc blende (the real alloy is random)", "HSE06": 0.43, "DD-r²SCAN": 0.42, "HISS": 0.69, "r²SCAN": 0.22}, {"member": "Tc_Si in silicon", "HSE06": 0.47, "DD-r²SCAN": 0.44, "r²SCAN": 0.2}, {"member": "Tc_Si in 4H-SiC", "note": "It lies on the hexagonal site of Si.", "HSE06": 2.42, "DD-r²SCAN": 2.6, "HISS": 2.75, "r²SCAN": 2.04}, {"member": "Tc_C in diamond", "HSE06": 2.97, "DD-r²SCAN": 3.13, "HISS": 3.45, "r²SCAN": 2.44}]}, {"quantity": "the mean of the two charges' relaxation energies, in eV", "methods_and_checks": ["DFT, in supercells of 120 to 224 sites, with the screened hybrid HSE06, r²SCAN with 1/ε∞ of exact exchange (DD-r²SCAN), the middle-range hybrid HISS and plain r²SCAN. Each has its own band edges and its own curves, along the line between the two charges' minima. A small v is a vacancy. These missed their lab check: 20 in HSE06, mostly in GaN, were too large by 0.17 eV on average (53% of their mean), as an offset and not a factor, though changes within a host were good to 28%."], "members": [{"member": "Tc_Ge in germanium"}, {"member": "Tc_Si in SiGe, ordered as zinc blende (the real alloy is random)"}, {"member": "Tc_Si in silicon", "HSE06": 0.07, "HISS": 0.07}, {"member": "Tc_Si in 4H-SiC", "note": "It lies on the hexagonal site of Si.", "HSE06": 0.24, "DD-r²SCAN": 0.24, "HISS": 0.27, "r²SCAN": 0.21}, {"member": "Tc_C in diamond", "HSE06": 0.03, "DD-r²SCAN": 0.03, "HISS": 0.03, "r²SCAN": 0.03}]}, {"quantity": "the classical barrier to capturing an electron, in eV, where the level is in the gap and the curves give one under 2.5", "methods_and_checks": ["DFT, in supercells of 120 to 224 sites, with the screened hybrid HSE06, r²SCAN with 1/ε∞ of exact exchange (DD-r²SCAN), the middle-range hybrid HISS and plain r²SCAN. Each has its own band edges and its own curves, along the line between the two charges' minima. A small v is a vacancy. These missed their lab check: half of 16 in HSE06 were 0.12 to 2.3 eV where the measured activation energy is under 0.09, so a high one doesn't show that the real capture is slow."], "members": [{"member": "Tc_Ge in germanium"}, {"member": "Tc_Si in SiGe, ordered as zinc blende (the real alloy is random)"}, {"member": "Tc_Si in silicon"}, {"member": "Tc_Si in 4H-SiC", "note": "It lies on the hexagonal site of Si."}, {"member": "Tc_C in diamond", "note": "HSE06's is over 2.5."}]}, {"quantity": "the classical barrier to capturing a hole, in eV, where the level is in the gap and the curves give one under 2.5", "methods_and_checks": ["DFT, in supercells of 120 to 224 sites, with the screened hybrid HSE06, r²SCAN with 1/ε∞ of exact exchange (DD-r²SCAN), the middle-range hybrid HISS and plain r²SCAN. Each has its own band edges and its own curves, along the line between the two charges' minima. A small v is a vacancy. These missed their lab check: half of 16 in HSE06 were 0.12 to 2.3 eV where the measured activation energy is under 0.09, so a high one doesn't show that the real capture is slow."], "members": [{"member": "Tc_Ge in germanium", "note": "HISS's rests on an extended curve.", "HSE06": 0.01, "DD-r²SCAN": 0.0}, {"member": "Tc_Si in SiGe, ordered as zinc blende (the real alloy is random)", "note": "HSE06's, HISS's and r²SCAN's rest on an extended curve."}, {"member": "Tc_Si in silicon", "note": "HSE06's, DD-r²SCAN's and HISS's rest on an extended curve."}, {"member": "Tc_Si in 4H-SiC", "note": "It lies on the hexagonal site of Si. HSE06's is over 2.5."}, {"member": "Tc_C in diamond", "note": "HSE06's is over 2.5."}]}]}